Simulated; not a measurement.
{"formula": "BeGeAsP", "space_group": "Cc", "property": "Seebeck coefficient against doping and temperature", "of": {"carriers": "electrons"}, "method": {"name": "Boltzmann equation at a constant relaxation time, on r²SCAN's bands with spin–orbit coupling", "program": "The DFT code and BoltzTraP2 26.3.1", "known_error": "In our tests on 18 doped crystals with gaps under 1 eV in r²SCAN, it missed 76 measured coefficients by 24 μV/K in the median, and nine in ten by under 100."}, "notes": ["BoltzTraP2 interpolated the bands from 609 k-points that symmetry leaves distinct, and misses further points near the edges by about 2 meV.", "Each mass is that of one parabolic band with as many electrons and the same conductivity or Seebeck coefficient. Those are of the electrons alone, and count the undoped crystal's own among them.", "The values without an axis are for grains of all orientations side by side. In so low a symmetry the axes are the conductivity's principal ones, which are found anew at each doping and temperature.", "While one sign of carrier conducts, the coefficient depends on how the relaxation time changes with energy, and not on its length. The second set of values has scattering in proportion to the density of states, which in doped crystals missed measurements by more, nearly always falling short, and sometimes had the wrong sign.", "Doping only moves the Fermi level in the static crystal's bands, which is crude at 10²¹ per cm³. Phonon drag and polarons are left out, and whether the crystal can be so doped or so heated isn't calculated."], "caution": "Some of these results are doubtful; see the notes after them.", "structure": {"cell": {"a": 7.485, "b": 7.485, "c": 6.491, "beta": 125.17}, "sites": [["Be", "4a", 0, 0.1336, 0], ["Ge", "4a", 0.0134, 0.3802, 0.5], ["As", "4a", 0.1179, 0.1106, 0.7502], ["P", "4a", 0.1448, 0.3625, 0.2499]], "relaxed_in": "r²SCAN", "starting_structure": "a calculated one from the Open Quantum Materials Database"}, "values": {"net_doping_per_cm3": [1e+18, 1e+19, 1e+20, 1e+21], "seebeck_coefficient_microvolt_per_K": {"300 K": [-422, -232, -88, -33], "600 K": [-530, -335, -163, -71], "900 K": [-542, -406, -224, -109]}, "seebeck_coefficient_with_scattering_by_density_of_states_microvolt_per_K": {"300 K": [-356, -173, -45, -5], "600 K": [-456, -263, -96, -15], "900 K": [-467, -321, -141, -31]}, "seebeck_coefficient_by_axis_microvolt_per_K": {"best conducting": {"300 K": [-422, -233, -88, -31], "600 K": [-529, -334, -161, -67], "900 K": [-536, -402, -220, -104]}, "second": {"300 K": [-424, -233, -87, -33], "600 K": [-530, -334, -162, -70], "900 K": [-553, -405, -224, -108]}, "third": {"300 K": [-417, -230, -93, -36], "600 K": [-535, -340, -170, -78], "900 K": [-532, -415, -234, -119]}}, "conductivity_over_relaxation_time_1e18_per_ohm_m_s": {"300 K": [0.072, 0.71, 6.3, 49], "600 K": [0.065, 0.64, 6.0, 48], "900 K": [0.064, 0.59, 5.7, 48]}, "conductivity_over_relaxation_time_by_axis_1e18_per_ohm_m_s": {"best conducting": {"300 K": [0.093, 0.91, 8.1, 59], "600 K": [0.083, 0.82, 7.7, 58], "900 K": [0.081, 0.75, 7.1, 58]}, "second": {"300 K": [0.083, 0.82, 7.3, 56], "600 K": [0.075, 0.74, 6.9, 55], "900 K": [0.073, 0.68, 6.5, 55]}, "third": {"300 K": [0.04, 0.38, 3.5, 31], "600 K": [0.036, 0.36, 3.4, 31], "900 K": [0.037, 0.34, 3.3, 31]}}, "undoped_seebeck_coefficient_microvolt_per_K": {"600 K": 57, "900 K": 56}, "undoped_seebeck_coefficient_with_scattering_by_density_of_states_microvolt_per_K": {"600 K": 76, "900 K": 10}, "undoped_seebeck_coefficient_by_axis_microvolt_per_K": {"best conducting": {"600 K": 185, "900 K": 110}, "second": {"600 K": -105, "900 K": -32}, "third": {"600 K": 14, "900 K": 84}}, "undoped_conductivity_over_relaxation_time_1e18_per_ohm_m_s": {"600 K": 0.00061, "900 K": 0.025}, "undoped_conductivity_over_relaxation_time_by_axis_1e18_per_ohm_m_s": {"best conducting": {"600 K": 0.00088, "900 K": 0.033}, "second": {"600 K": 0.0006, "900 K": 0.025}, "third": {"600 K": 0.00035, "900 K": 0.016}}, "undoped_carriers_of_each_sign_per_cm3": {"600 K": 4500000000000000.0, "900 K": 2e+17}, "fermi_level_above_the_conduction_band_bottom_eV": {"300 K": [-0.06, 0.01, 0.12, 0.41], "600 K": [-0.18, -0.06, 0.09, 0.4], "900 K": [-0.33, -0.15, 0.05, 0.38]}, "conductivity_mass_in_electron_masses": {"300 K": [0.39, 0.4, 0.45, 0.58], "600 K": [0.44, 0.44, 0.47, 0.58], "900 K": [0.48, 0.48, 0.5, 0.59]}, "seebeck_mass_in_electron_masses": {"300 K": [0.57, 0.59, 0.67, 1.1], "600 K": [0.67, 0.67, 0.74, 1.2], "900 K": [0.78, 0.79, 0.85, 1.3]}, "highest_power_factor_over_relaxation_time_1e10_W_per_m_K2_s": {"300 K": 5.2, "600 K": 24, "900 K": 57}, "doping_at_that_power_factor_per_cm3": {"300 K": 1e+21, "600 K": 1e+21, "900 K": 1e+21}, "seebeck_coefficient_at_that_power_factor_microvolt_per_K": {"300 K": -33, "600 K": -71, "900 K": -109}, "with_a_coefficient_of_at_least_100_microvolt_per_K": {"highest_power_factor_over_relaxation_time_1e10_W_per_m_K2_s": {"300 K": 5.0, "600 K": 19}, "doping_at_that_power_factor_per_cm3": {"300 K": 5e+19, "600 K": 3e+20}, "seebeck_coefficient_at_that_power_factor_microvolt_per_K": {"300 K": -118, "600 K": -101}}, "gap_of_these_bands_eV": 0.92}, "ground_state": {"method": "r²SCAN", "program": "dft", "energy_above_hull_meV_per_atom": 3, "magnetic_order": "none"}, "notes_on_the_results": {"notes": ["The undoped crystal's own electrons and holes change the coefficient by 10 μV/K or more up to 10¹⁸ per cm³ at 900 K, and the second set's often at heavier doping and lower temperature too. Those values hang on the gap, and on giving electrons and holes the same relaxation time. r²SCAN usually makes a gap too narrow. HSE06 gives these bands a gap of 1.33 eV.", "The bands have a gap of 0.92 eV, against a gap of 0.97 eV without spin–orbit coupling.", "Within 0.3 eV of their bottom, the conduction bands have minima at a point near k = (0, 0, 0.44) (2 valleys) and at the zone-boundary point k = (0, 0, 0.5) (one valley, 0.04 eV higher). Here k is in the reciprocal axes of the conventional cell. Valleys with a barrier of under 15 meV between them count as one.", "The undoped values hang on the gap, and the coefficient above all on the assumption that electrons and holes have the same relaxation time. At 600 K they hold only for a perfect crystal, since a real one's defects can outnumber so few carriers. At 300 K the gap is too wide for the sums to give them.", "The highest power factor is sought among the dopings of 10¹⁷ to 10²¹ per cm³ that give the coefficient the carriers' own sign, and leave the Fermi level within 0.5 eV of the gap. At 300, 600 and 900 K it is still rising at one of those limits. At 300 and 600 K its coefficient is under 100 μV/K in size, so the carriers' own conduction of heat would leave a poor thermoelectric.", "The remaining notes are on the crystal's structure and ground state.", "At its size, the gap in r²SCAN is typically 20 to 40% too narrow, by our tests, and can be under half the real one."]}, "run_times": {"this_property": ["r²SCAN+SOC single point with band energies, 4 runs (8 atoms, 128 k-points): from 15 s (bands at 52 k-points) to 38 s (bands at 259 k-points) on 16 vCPUs (AMD EPYC), summing to 1.8 min.", "BoltzTraP2, band interpolation and Boltzmann transport (8 atoms, 14 bands, 609 irreducible k-points): 40 s on 4 vCPUs (AMD EPYC).", "BoltzTraP2, band interpolation and search for valleys (8 atoms, 14 bands, 609 irreducible k-points): 35 s on 4 vCPUs (AMD EPYC).", "Together these used 34 vCPU-minutes."]}}